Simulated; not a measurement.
{"formula": "MnAu3", "space_group": "Pmmn", "property": "Mössbauer parameters", "of": {"nucleus": "197Au"}, "method": {"name": "r²SCAN", "program": "dft", "known_error": "Those of linear gold(I) were 11 to 38% too small, and those of square-planar gold(III) up to 1.9 mm/s off, most of all where the measured one is near zero. These runs use the DFT code's usual PAW data, as the ground state did."}, "notes": ["The hyperfine field rests on the calculated magnetic order, leaves out its orbital and dipolar parts, which can be as large, and isn't given as a value. It has hardly been tested at this nucleus, and may be several times off.", "Spin–orbit coupling is left out, which can move the gradients at and beside Au. In our tests it moved some heavy elements' by next to nothing, and Bi's in Bi₂Se₃ by over half.", "The gradients are those of the magnetic state, whose order, uneven filling of the orbitals or slight distortion can give a site a gradient or an asymmetry that the structure's symmetry forbids.", "Where the asymmetry is near 1, the signs and Vzz's axis say little.", "The remaining notes are on the crystal's structure and ground state.", "A non-collinear magnetic order, of which none was calculated, may be lower.", "r²SCAN can give a metal moments that are too large, or that the real one lacks, and can choose the wrong order."], "values": {"sites": {"Au1": {"isomer_shift_mm_per_s": null, "quadrupole_splitting_mm_per_s": -0.99, "Vzz_1e21_V_per_m2": -8.42, "asymmetry": 0.85, "Vzz_axis": "along c", "contact_hyperfine_field_T": null}, "Au2": {"isomer_shift_mm_per_s": null, "quadrupole_splitting_mm_per_s": -0.38, "Vzz_1e21_V_per_m2": -3.38, "asymmetry": 0.6, "Vzz_axis": "at 30° to its shortest bond (to Au)", "contact_hyperfine_field_T": null}}}, "structure": {"origin_choice": 2, "cell": {"a": 4.763, "b": 5.701, "c": 4.997}, "sites": [["Mn", "2a", 0.25, 0.25, 0.1601], ["Au", "2b", 0.25, 0.75, 0.1544], ["Au", "4e", 0.25, 0.0001, 0.6643]], "relaxed_in": "r²SCAN", "starting_structure": "a calculated one from the Open Quantum Materials Database"}, "ground_state": {"method": "r²SCAN", "program": "dft", "energy_above_hull_meV_per_atom": 9, "magnetic_order": "ferromagnetic"}, "notes_on_the_results": {"notes": ["The parameters are for atoms at rest. Velocities are for the γ ray of 77.3 keV. The splitting has the sign of eQVzz, for the ground level's tabulated quadrupole moment Q of +547 mb (Stone, IAEA, INDC(NDS)-0833, 2021). A site's number counts its element's sites in the structure's order.", "At Au1 the isomer shift comes out as +1.19 mm/s.", "At Au1 the calculation gives a contact hyperfine field of −129.6 T, counted as positive along the crystal's net spin moment.", "At Au2 the isomer shift comes out as +1.13 mm/s.", "At Au2 the calculation gives a contact hyperfine field of −129.4 T, counted as positive along the crystal's net spin moment.", "By Löwdin's projections in the DFT code, Au1's d orbitals hold 9.75 electrons, and dxy + dx²−y² − (dxz + dyz)/2 − dz² is 0.00, with z along the axis of Vzz; Au2's d orbitals hold 9.74 electrons, and dxy + dx²−y² − (dxz + dyz)/2 − dz² is +0.01, with z along the axis of Vzz. These counts move charge from anions to cations, so they compare only between sites with like neighbours, and to about 0.03 electron. A positive imbalance makes Vzz more positive, but uneven p orbitals, which aren't counted, often outweigh it.", "The isomer shift is against a source in Pt, from the density at the nucleus by a straight line that is fitted to the measured shifts of 12 sites. It misses those by nearly a fifth of their range, so the shift isn't given as a value."]}, "run_times": {"this_property": ["r²SCAN single point with electric field gradients (8 atoms, 2,880 k-points, spin-polarised): 79 s on 16 vCPUs (Intel Xeon).", "r²SCAN single point with electric field gradients on a coarser k-mesh as a check, 3 runs (8 atoms, 1,296 k-points, spin-polarised): 35 to 53 s each on 16 vCPUs (Intel Xeon), summing to 2.1 min.", "r²SCAN search for the lowest filling of the orbitals with electric field gradients on a coarser k-mesh as a check (8 atoms, 1,296 k-points, spin-polarised): 50 s on 16 vCPUs (Intel Xeon).", "r²SCAN single point (8 atoms, 720 k-points, spin-polarised): 46 s on 16 vCPUs (AMD EPYC).", "Together these used 80 vCPU-minutes."]}}